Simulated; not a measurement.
{"formula": "ScCu2Ga3", "space_group": "Immm", "property": "relaxed structure and formation energy", "method": {"name": "r²SCAN", "program": "dft", "known_error": "On alloys and other crystals with few anions or none in our tests, it missed measured formation enthalpies by 0.05 eV per atom and volumes by 1.5% on average. Its competing phases and elements may have used any of our builds. Put on one zero, their energies agreed within 0.13 meV per atom in nine of ten, but about one magnetic run in fifty ended in another state."}, "notes": ["A learned potential took the relaxation's first steps, and DFT finished it. No distortion of lower symmetry was looked for, except any that an order of spins or orbitals brings, so the crystal may be unstable against one.", "The hull is built from a list of measured and predicted phases of these elements, in the same method. Most of those were relaxed by a learned potential and then loosely by DFT, which in a few left the potential's cell as it was.", "In our tests the cohesive energies of 22 transition metals missed by 0.4 eV per atom on average, and a compound carries its elements' errors in proportion.", "The states at the Fermi level are averaged over about 0.1 eV.", "A label such as Cu1 counts that element's sites, in the structure's order.", "The formation energy is relative to hcp Sc (ferromagnetic in r²SCAN, unlike the real metal; the moments lower that metal by about 40 meV per Sc atom), fcc Cu and α-Ga.", "Our list of phases has no other structure of this formula, so none was compared."], "structure": {"cell": {"a": 4.045, "b": 7.377, "c": 12.544}, "sites": [["Sc", "4i", 0, 0, 0.3732], ["Cu", "4g", 0, 0.3406, 0], ["Cu", "4j", 0.5, 0, 0.1964], ["Ga", "4h", 0, 0.3356, 0.5], ["Ga", "8l", 0, 0.2047, 0.1736]], "relaxed_in": "r²SCAN", "before_relaxation": {"source": "a calculated one from the Alexandria database", "space_group": "Immm", "cell": {"a": 4.091, "b": 7.468, "c": 12.691}, "sites": [["Sc", "4i", 0, 0, 0.3737], ["Cu", "4g", 0, 0.341, 0], ["Cu", "4j", 0.5, 0, 0.1984], ["Ga", "4h", 0, 0.3361, 0.5], ["Ga", "8l", 0, 0.2054, 0.1742]]}}, "values": {"formation_energy_eV_per_atom": -0.339, "energy_above_hull_meV_per_atom": 62, "cohesive_energy_eV_per_atom": 3.73, "band_gap_eV": 0.0, "states_at_fermi_level_per_eV_per_atom": 0.32, "unenhanced_sommerfeld_coefficient_mJ_per_K2_per_mol_of_atoms": 0.76, "density_g_per_cm3": 6.76, "volume_Å3_per_atom": 15.6, "magnetic_order": "none", "dimensions_of_bonding": 3, "is_polar": false, "nearest_neighbours_Å": {"Cu–Cu": 2.35, "Cu–Ga": 2.4, "Sc–Cu": 2.83}, "neighbours": {"Sc": "6 Cu (4 at 2.83 and 2 at 3.00 Å), 8 Ga (2 at 2.92, 2 at 2.94 and 4 at 3.03 Å) and 1 Sc at 3.18 Å", "Cu1": "1 Cu at 2.35 Å, 4 Ga at 2.40 Å and 4 Sc at 2.83 Å", "Cu2": "8 Ga (4 at 2.54, 2 at 2.72 and 2 at 2.75 Å) and 2 Sc at 3.00 Å", "Ga1": "4 Cu (2 at 2.40 and 2 at 2.75 Å), 5 Ga (1 at 2.43 and 4 at 2.99 Å) and 2 Sc at 2.94 Å", "Ga2": "4 Cu (1 at 2.40, 2 at 2.54 and 1 at 2.72 Å), 5 Ga (2 at 2.87, 2 at 2.99 and 1 at 3.02 Å) and 3 Sc (1 at 2.92 and 2 at 3.03 Å)"}, "lowest_mixture_of_other_formulas": [{"formula": "ScCu6Ga6", "space_group": "Immm", "share_of_atoms": 0.481, "formation_energy_eV_per_atom": -0.277, "structure_is_from": "Alexandria"}, {"formula": "ScCuGa2", "space_group": "Cmcm", "share_of_atoms": 0.444, "formation_energy_eV_per_atom": -0.516, "structure_is_from": "Alexandria"}, {"formula": "ScGa3", "space_group": "Pm-3m", "share_of_atoms": 0.074, "formation_energy_eV_per_atom": -0.513, "structure_is_from": "the Materials Project"}], "energy_above_that_mixture_meV_per_atom": 62}, "notes_on_the_results": {"notes": ["No lower state came from starting with parallel or opposed spins."]}, "run_times": {"relaxation_and_ground_state": ["The learned potential PET-MAD, first guess at the structure, which DFT may not use (12 atoms): 10 s on 4 vCPUs (AMD EPYC).", "r²SCAN single point, 8 runs (12 atoms): from 8 s (240 k-points, light settings) to 38 s (480 k-points) on 4 vCPUs, summing to 2.5 min.", "r²SCAN single point, 4 runs (24 atoms, spin-polarised, light settings): from 15 s (96 k-points) to 37 s (120 k-points) on 16 vCPUs, summing to 90 s.", "r²SCAN relaxation (12 atoms, 225 k-points, 6 steps): 39 s on 16 vCPUs (AMD EPYC).", "r²SCAN single point with band energies (12 atoms, 240 k-points, bands at 193 k-points): 19 s on 16 vCPUs (Intel Xeon).", "Together these used 50 vCPU-minutes."]}}